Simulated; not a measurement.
{"step": "CHNC* → CH* + CN*", "face": "CoSi(100)", "about": "Part of a network of reactions for the thermal atomic layer deposition of CoSi on itself. The slab was cut from the crystal at rev-vdW-DF2's lattice (a = 4.419 Å), and is 7.5 Å thick, with its lowest 50% of atoms held and Co and Si outermost. In rev-vdW-DF2 it had the lowest surface energy, by only 1 to 3%, of 29 endings of 6 low-index faces that aren't polar, each in its smallest cell, at chemical potentials midway between those of the film's equilibria with its two neighbouring solids. In rev-vdW-DF2's tests of this slab with Cl, CO and an adatom, a finer k-mesh than the energies' moved an energy of adsorption by up to 0.008 eV (0.5%), a wider cell (where the site was the same) by 0.005 eV (0.3%), and more held layers by 0.01 eV (0.7%), where the percentages are of those energies' mean size. The clean slab has no moment in rev-vdW-DF2, but r²SCAN+rVV10 has a magnetic state that is 20 meV an atom lower, which isn't used.", "method": "Plane-wave PAW DFT in our DFT code. rev-vdW-DF2 made the structures and vibrations, from starts that learned potentials proposed, and r²SCAN+rVV10, optB88-vdW and RPBE are single points on those structures. optB88-vdW is close kin to rev-vdW-DF2, so their agreement shows little, and RPBE has no dispersion, so it binds large fragments too weakly. A star marks what is adsorbed. Each fragment is alone in its cell on a clean face, where a film that grows is crowded and rough. Energies are electronic, with no zero-point energy unless they say so. The slab is Co48Si48, with its lowest 48 atoms held, in a cell of 1.17 nm² by 22.5 Å, with a dipole correction. Its k-mesh is 2×2 shifted for structures and 3×3 for energies, which are extrapolated from a Gaussian smearing of 0.2 eV. Each energy had a search for lower electronic states. rev-vdW-DF2's also tested for a magnet, and the other methods have spin only where it found one. Wavenumbers are with the slab held still, so by the reduced mass the stretch of a bond to one of its atoms is too low, by up to about half where that atom is much the lighter. Reactants and products are each at their lowest found, and apart, from runs that aren't among those timed here. Atoms count as bonded within 1.22 times the sum of their covalent radii plus 0.1 Å, and hollows of different stacking aren't told apart.", "search": "The learned potential PET-MAD began 18 scans and 40 guesses with the bonds half made, and refined the lowest, which it also tried at 24 other places. Another learned potential climbed from 32 copies of the lowest tops. DFT tried 3 of the lowest paths, and a lower one may exist. Moves between sites and conformers are taken to be faster than the step. One calculator jumped between all these structures, which is the likely cause of any warning on its trajectory's energy.", "known_errors": ["Against 15 barriers of small molecules on Ru, Rh, Ir and NiAl, derived from measurements (three are those of functionals that match molecular beams, one of them RPBE), the mean absolute error was 0.41 eV (46% of the mean size) in rev-vdW-DF2, 0.50 (55%) in r²SCAN+rVV10, 0.35 (39%) in optB88-vdW and 0.16 (18%) in RPBE. On average rev-vdW-DF2 put the 7 from the gas 0.56 eV (77%) too low, the 5 splittings on the surface 0.29 eV (31%) too low and the 3 recombinations 0.28 eV (22%) too high. In rev-vdW-DF2, 29 differences between them of over 0.2 eV (0.87 on average) were 58% off, and 86% had the right sign. So rev-vdW-DF2 missed our pass mark (0.2 eV and 25%, with differences under 50% off and 85% right in sign). RPBE met it. Trends between faces are barely tested. No measured case had a halogen, a precursor or a large ligand, or was on Mo or a silicide.", "A random 162 steps were searched again on PET-MAD alone, about three times as hard and from another seed. In rev-vdW-DF2 its top was over 0.1 eV lower (about 14% of a typical barrier) in 24, and that much higher in 11. Only 10 of the lower ones were converged saddles that lead to the products, and those were at most 0.5 eV lower.", "As a test of the program alone, VASP made r²SCAN+rVV10 single points on the same structures for 1099 steps of smaller fragments without spin. Its barriers differed from our DFT code's by a mean 0.004 eV (0.6% of their mean size), and by at most 0.03."], "outcome": "The top is a saddle that was converged on DFT's forces, with a negative curvature along its mode. DFT relaxations from its two sides gave the structures before and after it. Those could stop at 0.05 eV/Å, so either may be a shelf and no true minimum.", "top_above_the_reactants_eV": {"rev-vdW-DF2": 0.98, "r²SCAN+rVV10": 1.0, "optB88-vdW": 0.9, "RPBE": 0.92, "range": "0.10 eV, 11% of their mean size (0.10 eV without RPBE)"}, "reaction_energy_eV": {"rev-vdW-DF2": -0.1, "r²SCAN+rVV10": -0.34, "optB88-vdW": -0.12, "RPBE": -0.08, "range": "0.26 eV, 162% of their mean size (0.24 eV without RPBE)", "signs": "agree"}, "rates": {"about": "By transition-state theory, at kT/h over the highest in free energy of the top and the two sides, with no tunnelling, diffusion or count of equivalent paths. Where two fragments meet, a constant is per site, and is to be multiplied by both coverages. The adsorbate's atoms vibrate harmonically on a rigid slab, with imaginary modes and those under 50 cm⁻¹ raised to that, which understates the entropy of what is loosely bound.", "°C": [200, 300, 400], "forward": {"rev-vdW-DF2_zero_point_change_to_the_top_eV": -0.07, "rev-vdW-DF2_prefactor_over_the_top_at_300_°C_per_s": "1.8e+13", "log10_rate_constant_per_s": {"rev-vdW-DF2": [3.5, 5.3, 6.5], "r²SCAN+rVV10": [3.3, 5.1, 6.4], "optB88-vdW": [4.3, 5.9, 7.1], "RPBE": [4.1, 5.8, 7.0], "range": [1.0, 0.8, 0.7], "range_without_RPBE": [1.0, 0.8, 0.7]}}, "backward": {"rev-vdW-DF2_zero_point_change_to_the_top_eV": -0.04, "rev-vdW-DF2_prefactor_over_the_top_at_300_°C_per_s": "1.2e+13", "log10_rate_constant_per_s": {"rev-vdW-DF2": [1.9, 3.9, 5.3], "r²SCAN+rVV10": [-0.8, 1.7, 3.4], "optB88-vdW": [2.5, 4.4, 5.7], "RPBE": [2.7, 4.6, 5.9], "range": [3.5, 2.9, 2.5], "range_without_RPBE": [3.3, 2.7, 2.3]}}}, "in_rev-vdW-DF2": {"apart": {"CHNC*": "C to 1 Co; C to 1 Co and 1 Si", "CH*": "C to 2 Co and 2 Si", "CN*": "C to 1 Co and 1 Si; N to 1 Si"}, "along_the_path": {"before": {"eV_against_the_top_on_the_structures_mesh": -0.95, "parting_N2–C3_Å": 1.41, "bonded": "C to 1 Co; C to 1 Co and 1 Si"}, "top": {"eV_against_the_top_on_the_structures_mesh": 0.0, "parting_N2–C3_Å": 2.19, "bonded": "C to 1 Co; C to 1 Co and 1 Si"}, "after": {"eV_against_the_top_on_the_structures_mesh": -0.98, "parting_N2–C3_Å": 3.77, "bonded": "C to 1 Co; C to 2 Co and 2 Si"}}, "at_the_top": {"bonds_to_the_slab_Å": {"C1–Co(s)": [1.84], "C3–Co(s)": [1.82], "C3–Si(s)": [1.85]}, "own_bonds_Å": {"C1–N2": 1.19, "C3–H4": 1.1}, "bader_charge_e": -1.33, "bader_charges_e": {"C1": 0.62, "N2": -1.19, "C3": -0.87, "H4": 0.12}, "work_function_eV": {"clean": 4.79, "with_it": 5.32}, "d_band_centre_of_the_bonded_atoms_when_clean_eV": -1.05, "largest_move_of_a_slab_atom_Å": 0.25, "wavenumbers_cm-1": "275i 116 201 368 383 414 509 577 702 763 1956 3052", "structure_Å": "C1 0.00 0.00 1.58; N2 0.42 0.82 2.33; C3 1.46 2.49 1.38; H4 1.74 2.82 2.39; Co(s) -0.46 -0.90 0.04; Si(s) 0.30 3.24 0.14; Co(s) 2.64 2.11 0.05"}}, "run_times": ["a search for a fragment's poses with the learned potential PET-MAD (100 atoms): 739 s on 16 vCPUs (AMD EPYC).", "a search for a step's saddles with the learned potential PET-MAD (100 atoms): 1,059 s on 16 vCPUs (AMD EPYC).", "rev-vdW-DF2 search for a saddle and its ends in our DFT code, with the learned potential PET-MAD choosing the steps, 2 runs (100 atoms): 614 to 950 s each on 16 vCPUs (AMD EPYC).", "rev-vdW-DF2 relaxation of a slab in our DFT code (96 atoms): 26 s on 16 vCPUs (AMD EPYC).", "rev-vdW-DF2 single point on a slab in our DFT code, with a search for lower electronic states, 3 runs (96 to 100 atoms): 20 to 581 s each on 16 vCPUs (AMD EPYC).", "r²SCAN+rVV10 single point on a slab in our DFT code, with a search for lower electronic states, 2 runs (96 to 100 atoms): 140 to 246 s each on 16 vCPUs (AMD EPYC).", "optB88-vdW single point on a slab in our DFT code, with a search for lower electronic states, 2 runs (96 to 100 atoms): 38 to 76 s each on 16 vCPUs (AMD EPYC).", "RPBE single point on a slab in our DFT code, with a search for lower electronic states, 2 runs (96 to 100 atoms): 33 to 76 s each on 16 vCPUs (AMD EPYC).", "searches for saddles and their ends with a learned potential, and not DFT (100 atoms): 27 s on one shared H100.", "rev-vdW-DF2 force constants of an adsorbate by finite differences in our DFT code (100 atoms): 628 s on 16 vCPUs (AMD EPYC)."]}